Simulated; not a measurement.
{"formula": "NiIr2Ge3", "space_group": "R-3c", "property": "Bader charges", "method": {"name": "r²SCAN, with Bader's analysis of the density", "program": "our DFT code", "known_error": "In our tests on over 100 crystals, our DFT code's and VASP's mean charges of an element differed by 0.01 e in the median, and by about 0.3 e at most, in perchlorates, where our DFT code's match a calculation with all the electrons."}, "notes": ["A Bader charge is not an oxidation state: in a salt it's usually smaller, and in an alloy it also counts how the atoms share the space.", "Our own script averages the atoms' charges, and gives any maximum of the density on a bond between two like atoms of a non-metal or metalloid to those atoms.", "Electrons between the atoms, as in an electride, count as an atom's unless the density has a maximum there.", "The values leave out spin–orbit coupling."], "structure": {"cell": {"a": 6.395, "c": 15.816}, "sites": [["Ni", "6b", 0, 0, 0], ["Ir", "12c", 0, 0, 0.1634], ["Ge", "18e", 0.3375, 0, 0.25]], "relaxed_in": "r²SCAN", "starting_structure": "a calculated one from the Alexandria database"}, "values": {"mean_charges_e": {"Ni": -0.02, "Ir": -0.73, "Ge": 0.5}, "mean_basin_volumes_Å3": {"Ni": 12.3, "Ir": 19.3, "Ge": 14.1}}, "ground_state": {"method": "r²SCAN", "program": "our DFT code", "energy_above_hull_meV_per_atom": 45, "magnetic_order": "none"}, "run_times": {"this_property": ["Our DFT code, r²SCAN single point with Bader charges (12 atoms, 8×8×8 k-mesh): 34 s on 4 vCPUs (AMD EPYC)."]}}